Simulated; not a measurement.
{"formula": "Ca3Pt4Cd8", "space_group": "Fm-3m", "property": "electric field gradients and quadrupole couplings", "method": {"name": "r²SCAN", "program": "dft", "known_error": "These runs use's own PAW data, which differ from the ground state's."}, "notes": ["The gradients are for atoms at rest. Vzz is the tensor's principal value of largest size. A coupling is the size of eQVzz/h, for the isotope's tabulated quadrupole moment Q (Stone, IAEA, INDC(NDS)-0833, 2021). A site's number counts its element's sites in the structure's order.", "Spin–orbit coupling is left out, which can move the gradients at and beside Pt. In our tests it moved some heavy elements' by next to nothing, and Bi's in Bi₂Se₃ by over half."], "caution": "Some of these results are doubtful; see the notes after them.", "structure": {"cell": {"a": 13.548}, "sites": [["Ca", "24e", 0.212, 0, 0], ["Pt", "4a", 0, 0, 0], ["Pt", "4b", 0.5, 0.5, 0.5], ["Pt", "24d", 0, 0.25, 0.25], ["Cd", "32f", 0.1649, 0.1649, 0.1649], ["Cd", "32f", 0.3806, 0.3806, 0.3806]], "relaxed_in": "r²SCAN", "starting_structure": "a measured one from the Crystallography Open Database"}, "values": {"sites": {"Ca": {"Vzz_1e21_V_per_m2": 0.43, "asymmetry": 0.0, "isotope": "43Ca", "quadrupole_coupling_size_MHz": 0.426, "highest_NQR_line_MHz": 0.091}, "Pt1": {"Vzz_1e21_V_per_m2": 0.0}, "Pt2": {"Vzz_1e21_V_per_m2": 0.0}, "Pt3": {"Vzz_1e21_V_per_m2": -6.28, "asymmetry": 0.81, "Vzz_axis": "along ⟨100⟩"}, "Cd1": {"Vzz_1e21_V_per_m2": 18.5, "asymmetry": 0.0}, "Cd2": {"Vzz_1e21_V_per_m2": -4.15, "asymmetry": 0.0}}}, "ground_state": {"method": "r²SCAN", "program": "dft", "energy_above_hull_meV_per_atom": 9, "magnetic_order": "none"}, "notes_on_the_results": {"notes": ["At Pt3, a coarser mesh of k-points changes the gradient by 12%.", "By Löwdin's projections in the DFT code, Pt3's d orbitals hold 9.38 electrons, and dxy + dx²−y² − (dxz + dyz)/2 − dz² is +0.01, with z along the axis of Vzz. These counts move charge from anions to cations, so they compare only between sites with like neighbours, and to about 0.03 electron. A positive imbalance makes Vzz more positive, but uneven p orbitals, which aren't counted, often outweigh it.", "The gradient at Pt3 is what is left of large parts that cancel.", "At Ca, Cd1 and Cd2, a coarser mesh of k-points may change the gradient by up to a quarter, or by 0.04 × 10²¹ V/m² where it is small.", "We haven't compared a gradient at Pt3 with measurement, so the known error doesn't cover it.", "Where the asymmetry is near 1, Vzz's sign and axis say little."]}, "run_times": {"this_property": ["r²SCAN single point with electric field gradients (30 atoms, 6×6×6 k-mesh): 2.5 min on 4 vCPUs (Intel Xeon).", "r²SCAN single point with electric field gradients on a coarser k-mesh as a check (30 atoms, 5×5×5 k-mesh): 45 s on 4 vCPUs (Intel Xeon).", "r²SCAN single point (30 atoms, 6×6×6 k-mesh): 48 s on 16 vCPUs (Intel Xeon).", "Together these used 26 vCPU-minutes."]}}